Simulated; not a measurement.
{"formula": "LiFeAs2O7", "space_group": "C2", "property": "magnetic ordering temperature, exchange couplings and magnons", "method": {"name": "r²SCAN+U (U = 2.5 eV on Fe) fit to collinear orders' energies, with a classical Monte Carlo", "program": "The DFT code and UppASD 6.0.2", "known_error": "On oxides and fluorides with a U it was mostly too low, and came within a quarter of the measured ordering temperature for 7 of 9 in our first test but only 1 of 11 in a second, where it gave 0.1 to 2 times the measured one, and it was far too high for a ferromagnetic iodide."}, "notes": ["These values belong to the calculated collinear order, which may well not be the real one, and another order would have others.", "The couplings are from the energies of collinear orders, with the relaxed crystal held. 10 runs were made, in cells of up to 22 atoms. The k-meshes have 36 to 48 points.", "They are fitted to E = −Σ J e·e over pairs of unit vectors, so a positive J favours parallel spins. There are 5 couplings, out to 7.2 Å, which take in those of longer bonds. They have as many terms as there are energies, so nothing tests the fit.", "The model leaves out anisotropy, which can hold a collinear order against a small gain.", "The Curie–Weiss temperature is much rougher than an ordering temperature, and can have the wrong sign where couplings compete.", "A coupling's neighbours are the number of such pairs that an atom of its first site has, on average.", "With the same couplings, quantum spins S would have mean-field and Curie–Weiss temperatures (S + 1)/S times as large as these classical ones.", "With a U the couplings and magnons may still be too strong. Classical spins order too low, which can hide that in the temperature.", "The remaining notes are on the crystal's structure and ground state.", "In our tests on oxides, the gap in r²SCAN with a U missed measured ones by 0.5 eV on average, and was about as often too wide as too narrow.", "r²SCAN+U can choose the wrong magnetic order, or give one to a crystal that really has none."], "caution": "Some of these results are doubtful; see the notes after them.", "structure": {"cell": {"a": 6.698, "b": 8.316, "c": 4.759, "beta": 104.14}, "sites": [["Li", "2a", 0, 0, 0], ["Fe", "2a", 0, 0.6231, 0], ["As", "4c", 0.2164, 0.2864, 0.4078], ["O", "2b", 0, 0.2065, 0.5], ["O", "4c", 0.1073, 0.8063, 0.2759], ["O", "4c", 0.169, 0.4666, 0.2564], ["O", "4c", 0.251, 0.6429, 0.8251]], "relaxed_in": "r²SCAN+U (U = 2.5 eV on Fe)", "starting_structure": "a calculated one from the Materials Project"}, "values": {"neel_temperature_K": 39, "mean_field_temperature_K": 70, "curie_weiss_temperature_K": -80, "model_keeps_the_order": false, "magnon_bandwidth_meV": null, "mean_spins_with_what_they_induce_μB": {"Fe": 5.0}, "chief_couplings": [{"pair": "Fe–Fe", "distance_Å": 4.76, "neighbours": 2, "spins": "opposed", "J_meV": -0.43}, {"pair": "Fe–Fe", "distance_Å": 5.34, "neighbours": 4, "spins": "parallel", "J_meV": -0.24}, {"pair": "Fe–Fe", "distance_Å": 6.59, "neighbours": 4, "spins": "opposed", "J_meV": -4.42}, {"pair": "Fe–Fe", "distance_Å": 6.7, "neighbours": 2, "spins": "parallel", "J_meV": -0.16}, {"pair": "Fe–Fe", "distance_Å": 7.21, "neighbours": 2, "spins": "opposed", "J_meV": -0.42}]}, "measured": ["Measured: Néel temperature 35 K (approximate; incommensurate spiral order, neutron powder diffraction)."], "ground_state": {"method": "r²SCAN+U", "program": "dft", "energy_above_hull_meV_per_atom": 0, "magnetic_order": "antiferromagnetic"}, "notes_on_the_results": {"notes": ["All of one atom's couplings add up to: Fe +18.1 meV. In such a sum each counts as positive where it favours this order. In the model, parallel spins lie 19 meV per spin above this order, with the structure held.", "Cooled in UppASD, the model ends in a spiral or canted state, 0.03 meV per spin below this order. That gain is 0.3% of the cooled state's energy. In that state the Fe–Fe pairs at 4.76 Å that are opposed in this order have a mean cosine of −0.50, and the Fe–Fe pairs at 6.70 Å that are parallel in this order have a mean cosine of −0.35.", "In a classical Monte Carlo (UppASD) the cooled state orders at 39 K, against 70 K in mean field. That state isn't the collinear order that was calculated, but is nearly level with it and has no net moment either, so its temperatures are taken for the crystal's."]}, "run_times": {"this_property": ["r²SCAN+U single point, 6 runs (22 atoms, spin-polarised): from 18 s (36 k-points) to 26 s (40 k-points) on 4 vCPUs (AMD EPYC), summing to 2.2 min.", "r²SCAN+U single point, 4 runs (22 atoms, spin-polarised): from 9 s to 19 s (both of those: 40 k-points) on 16 vCPUs (AMD EPYC), summing to 52 s.", "UppASD, classical Heisenberg Monte Carlo temperature scan with the model's ground state (2 spins and 14 couplings per cell, supercells of some thousands of spins): 1.7 min on 16 vCPUs (AMD EPYC).", "Together these used 50 vCPU-minutes."]}}